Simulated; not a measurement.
{"formula": "IrAs3", "space_group": "Im-3", "property": "relaxed structure and ground state", "method": {"name": "AM05", "program": "VASP 6.6.1", "in_general": "The crystal is relaxed with density functional theory in VASP, a plane-wave PAW code, using AM05, a GGA functional, with spin. DFT starts from a learned potential's guess (PET-MAD or PET-OMat) where that lies near the starting structure, and from the starting structure too where the guess goes far. A few collinear magnetic orders are tried wherever a moment survives, and the relaxation keeps the starting symmetry unless such an order lowers it. All this is at 0 K, for perfectly ordered crystals, without zero-point energy, spin–orbit coupling, a Hubbard U or long-range dispersion forces. VASP gives the energies, forces and stresses, and our own optimiser moves the atoms and the cell, with the stress corrected for the finite cutoff."}, "structure": {"cell": {"a": 8.471}, "sites": [["Ir", "8c", 0.25, 0.25, 0.25], ["As", "24g", 0, 0.1461, 0.348]], "relaxed_in": "AM05", "starting_structure": "a measured one from the Crystallography Open Database", "before_relaxation": {"space_group": "Im-3", "cell": {"a": 8.467}, "sites": [["Ir", "8c", 0.25, 0.25, 0.25], ["As", "24g", 0, 0.1454, 0.3477]]}}, "values": {"volume_Å3_per_atom": 19.0, "density_g_per_cm3": 9.11, "formation_energy_eV_per_atom": -0.435, "band_gap_eV": 0.19, "least_direct_gap_eV": 0.19, "magnetic_order": "none"}, "measured": ["Measured at an unlisted temperature: a = 8.467 Å (Acta Chemica Scandinavica A 28, 99, 1974; COD 9016517). The relaxed volume is 0.1% larger. In the measured cell, the relaxed fractional coordinates put every atom within 0.01 Å of its measured place."], "notes_on_the_results": {"notes": ["Relaxed IrAs₃: space group Im-3, 16 atoms in the primitive cell, 19.00 Å³ per atom, 9.11 g/cm³", "Neighbours: Ir has 6 As at 2.44 Å [IrAs₆ octahedron, angles 84 to 96°]. As has 2 Ir at 2.44 Å and 2 As at 2.48 and 2.57 Å.", "Formation energy: −0.435 eV per atom, from fcc Ir (space group Fm-3m) and grey As (space group R-3m).", "Magnetism: no moments survive from a start with parallel spins.", "Band gap (AM05): 0.19 eV, direct, at Γ."]}, "run_times": {"this_calculation": ["VASP, AM05 single point, 2 runs (16 atoms): 40 s (4×4×4 k-mesh) and 49 s (3×3×3 k-mesh, spin-polarised, light settings) on 32 vCPUs.", "The learned potential PET-OMat, finite-difference Hessian to precondition DFT's relaxation (16 atoms): 8 s on 4 vCPUs (AMD EPYC).", "VASP, AM05 relaxation (16 atoms, 32 k-points, 3 steps): 94 s on 32 vCPUs (Intel Xeon).", "VASP, AM05 single point with band energies (16 atoms, 4×4×4 k-mesh, bands at 39 k-points): 70 s on 32 vCPUs (Intel Xeon).", "Together these used 2.3 vCPU-hours."]}}